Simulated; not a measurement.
{"formula": "MgAlCrS4", "space_group": "Imma", "property": "magnetic ground state among collinear orders", "method": {"name": "r²SCAN", "program": "dft", "known_error": "On insulators without a U in our tests, it told rightly whether a magnet has a net moment or is an antiferromagnet in 124 of 135, missed measured ordered moments by 0.4 μB on average, and gave an order to 9 of 22 that really have none. Its competing phases and elements may have used one too. Put on one zero, their energies agreed within 0.13 meV per atom in nine of ten, but about one magnetic run in fifty ended in another state."}, "notes": ["The moments are spins alone, and a site's is that within a sphere whose radius is about 0.4 of its atom's shortest bond.", "A label such as S2 counts that element's sites, in the structure's order."], "caution": "Some of these results are doubtful; see the notes after them.", "structure": {"cell": {"a": 7.168, "b": 7.218, "c": 10.189}, "sites": [["Mg", "4e", 0, 0.25, 0.6266], ["Al", "4c", 0.25, 0.25, 0.25], ["Cr", "4a", 0, 0, 0], ["S", "8h", 0, 0.0246, 0.2379], ["S", "8i", 0.2263, 0.25, 0.013]], "relaxed_in": "r²SCAN", "starting_structure": "a calculated one from the Materials Project"}, "values": {"magnetic_order": "antiferromagnetic", "kind_of_order_is_decided_in_this_method": true, "net_moment_μB_per_formula_unit": 0.0, "site_moments_μB": {"Cr": [2.78, -2.78], "S2": [0.05, -0.05]}, "list_of_orders": [{"order": "the ground state's order (spins opposed in none of the Cr–Cr pairs at 3.61 Å, all at 6.23 Å, none at 7.17 Å and all at 7.20 Å)", "energy_meV_per_magnetic_atom": -6.9}, {"order": "spins opposed in none of the Cr–Cr pairs at 3.61 Å, half at 6.23 Å, all at 7.17 Å and half at 7.20 Å", "energy_meV_per_magnetic_atom": -4.0}, {"order": "parallel spins", "energy_meV_per_magnetic_atom": 0}, {"order": "spins opposed in half of the Cr–Cr pairs at 3.61 Å, half at 6.23 Å, none at 7.17 Å and half at 7.20 Å", "energy_meV_per_magnetic_atom": 5.4}, {"order": "spins opposed in all of the Cr–Cr pairs at 3.61 Å, half at 6.23 Å, all at 7.17 Å and half at 7.20 Å", "energy_meV_per_magnetic_atom": 21}]}, "ground_state": {"method": "r²SCAN", "program": "dft", "energy_above_hull_meV_per_atom": 5}, "notes_on_the_results": {"notes": ["By their coarse meshes of k-points, the list's energies can be several meV off.", "Spins are parallel out to 3.61 Å, and opposed in all of the Cr–Cr pairs at 6.23 Å and in none at 7.17 Å. The spins form alternating (001) layers, 5.1 Å apart.", "This is the lowest state found from ten collinear starts. The list's distances and energies, per Cr, are from rougher runs with fewer k-points, on the structure relaxed from parallel spins. With the full k-points, and relaxed only where that promised a gain, this state lies 6.9 meV per Cr below parallel spins. Relaxing this order promised next to no gain, so its structure is the one to which the parallel start relaxed. The list leaves out further states, from +5.8 up.", "Without a U, the gap in r²SCAN of a compound with moments on an open d shell can be several times too narrow."]}}